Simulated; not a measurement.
{"material": "amorphous Al₀.₅Hf₀.₅O₁.₀₇N₀.₄₆ on 4H-SiC", "family": "amorphous insulators on GaN and silicon carbide", "design": {"channel": "4H-SiC", "host": "Hf", "guest": "Al", "share": 0.5, "nitrogen": 0.3}, "what": "one periodic stack of amorphous Al₀.₅Hf₀.₅O₁.₀₇N₀.₄₆ and 4H-SiC(0001), with two interfaces", "formula": "Al21Hf21C120H24N23O51Si120", "method": "Quenched from the melt with the learned potential PET-MAD, and partly relaxed in r²SCAN with the channel's inner planes held. The barriers use this stack's line-up, HSE06 edges for the channel, and dielectric-dependent PBE0 edges for the vibrating glass. The channel is two mirrored halves, whose backs are capped with hydrogen and face each other across a gap.", "check_against_measurements": {"summary": "Barriers for holes were compared with 18 photoemission values from three groups, mostly of simple oxides on GaN. A change of insulator within one group's values was 0.63 eV off, against 1.03 eV for predicting no change, but among the metal oxides alone it was hardly better than predicting no change. Barriers for electrons failed the same check (1.6 eV off, no better than no change), and oxynitrides, the interface's own dipole and the other properties are unchecked.", "properties": {"barrier for holes": {"bar": "missed, with an error in a change of 0.63 eV, where 0.5 was allowed and predicting no change gives 1.03", "least_change_taken_as_resolved": "0.65 eV"}}, "failed": {"barrier for electrons": "an error in a change of 1.63 eV, against a bar of 0.50 and 1.60 for predicting no change"}}, "known_limit": "Against 12 measured cases on GaN and SiC, ten of this method's conduction edges were within about 0.8 eV, as often high as low. MgO's was about 3 eV too low, and that of an oxide of Al and Ti 1.5 eV too high. So a change in the barrier for electrons between insulators was no better than predicting none.", "caveats": ["By our own rule, a cell is partly crystallised if its cations' strongest Bragg peak is over half a perfect crystal's. Glassy ones have 0.15 to 0.4 of it, and some lie between.", "The hybrid's gaps of these glasses can miss those of real films by about 2 eV either way. Silica's is 9.9 eV against a measured 8.9 (Afanas'ev and Stesmans, 2000), and MgO's barriers on GaN are 2.3 eV for holes and 0.1 for electrons, against a measured 1.2 and 2.8 (Supardan and colleagues, 2019)."], "against_photoemission": "This very pair wasn't compared. In the check's Al₂Hf₂O₇ on 4H-SiC, the insulator's conduction edge over the channel's valence edge is 0.24 eV below one group's measured value, and the barrier for holes is 1.01 eV above one group's measured value. Nitrogen moves the valence edge, and this design may miss by another amount.", "quench_ps": 13.8, "partly_crystallised": false, "strongest_bragg_peak_of_the_cations": 0.334, "barriers_ev": {"electrons": 0.588, "holes": 1.051}, "r2scan_gap_at_one_k_point_ev": 2.272, "largest_force_left_ev_angstrom": 0.142, "structure_from_learned_potential": {"lattice_angstrom": [[9.228, 5.328, 0.0], [-9.228, 5.328, 0.0], [0.0, 0.0, 43.128]], "sites_fractional": [["Si", 0.9958, 0.5034, 0.6387], ["Si", 0.165, 0.8353, 0.6351], ["Si", 0.9995, 0.999, 0.6368], ["Si", 0.163, 0.3334, 0.6356], ["Si", 0.3283, 0.6659, 0.636], ["Si", 0.3324, 0.1645, 0.6363], ["Si", 0.4965, 0.4966, 0.6362], ["Si", 0.6608, 0.8319, 0.6351], ["Si", 0.4925, 0.9962, 0.6354], ["Si", 0.6683, 0.3358, 0.6375], ["Si", 0.8324, 0.6692, 0.6363], ["Si", 0.8266, 0.1658, 0.6338], ["C", 0.1641, 0.6672, 0.6218], ["C", 0.3292, 0.9995, 0.6204], ["C", 0.1663, 0.1666, 0.6217], ["C", 0.3318, 0.5009, 0.6218], ["C", 0.4951, 0.8311, 0.6207], ["C", 0.4989, 0.332, 0.6219], ["C", 0.664, 0.6653, 0.6219], ["C", 0.8311, 0.9988, 0.6214], ["C", 0.6609, 0.1661, 0.621], ["C", 0.831, 0.5019, 0.6218], ["C", 0.998, 0.8331, 0.6212], ["C", 0.996, 0.3346, 0.6216], ["Si", 0.166, 0.6665, 0.5775], ["Si", 0.3326, 0.0001, 0.5768], ["Si", 0.1667, 0.1665, 0.5775], ["Si", 0.3333, 0.5003, 0.5774], ["Si", 0.4989, 0.8328, 0.577], ["Si", 0.4999, 0.333, 0.5776], ["Si", 0.6662, 0.6659, 0.5774], ["Si", 0.8332, 0.9999, 0.5773], ["Si", 0.6655, 0.167, 0.5772], ["Si", 0.8329, 0.5002, 0.5778], ["Si", 0.9996, 0.8331, 0.5772], ["Si", 0.9992, 0.334, 0.5776], ["C", 0.1667, 0.5, 0.5626], ["C", 0.3333, 0.8333, 0.5626], ["C", 0.1667, 1.0, 0.5626], ["C", 0.3333, 0.3333, 0.5626], ["C", 0.5, 0.6667, 0.5626], ["C", 0.5, 0.1667, 0.5626], ["C", 0.6667, 0.5, 0.5626], ["C", 0.8333, 0.8333, 0.5626], ["C", 0.6667, 1.0, 0.5626], ["C", 0.8333, 0.3333, 0.5626], ["C", 0.0, 0.6667, 0.5626], ["C", 0.0, 0.1667, 0.5626], ["Si", 0.1667, 0.5, 0.5187], ["Si", 0.3333, 0.8333, 0.5187], ["Si", 0.1667, 1.0, 0.5187], ["Si", 0.3333, 0.3333, 0.5187], ["Si", 0.5, 0.6667, 0.5187], ["Si", 0.5, 0.1667, 0.5187], ["Si", 0.6667, 0.5, 0.5187], ["Si", 0.8333, 0.8333, 0.5187], ["Si", 0.6667, 1.0, 0.5187], ["Si", 0.8333, 0.3333, 0.5187], ["Si", 0.0, 0.6667, 0.5187], ["Si", 0.0, 0.1667, 0.5187], ["C", 0.1667, 0.6667, 0.504], ["C", 0.3333, 0.0, 0.504], ["C", 0.1667, 0.1667, 0.504], ["C", 0.3333, 0.5, 0.504], ["C", 0.5, 0.8333, 0.504], ["C", 0.5, 0.3333, 0.504], ["C", 0.6667, 0.6667, 0.504], ["C", 0.8333, 0.0, 0.504], ["C", 0.6667, 0.1667, 0.504], ["C", 0.8333, 0.5, 0.504], ["C", 0.0, 0.8333, 0.504], ["C", 0.0, 0.3333, 0.504], ["Si", 0.1667, 0.6667, 0.4603], ["Si", 0.3333, 0.0, 0.4603], ["Si", 0.1667, 0.1667, 0.4603], ["Si", 0.3333, 0.5, 0.4603], ["Si", 0.5, 0.8333, 0.4603], ["Si", 0.5, 0.3333, 0.4603], ["Si", 0.6667, 0.6667, 0.4603], ["Si", 0.8333, 0.0, 0.4603], ["Si", 0.6667, 0.1667, 0.4603], ["Si", 0.8333, 0.5, 0.4603], ["Si", 0.0, 0.8333, 0.4603], ["Si", 0.0, 0.3333, 0.4603], ["C", 1.0, 0.5, 0.4458], ["C", 0.1667, 0.8333, 0.4458], ["C", 0.0, 0.0, 0.4458], ["C", 0.1667, 0.3333, 0.4458], ["C", 0.3333, 0.6667, 0.4458], ["C", 0.3333, 0.1667, 0.4458], ["C", 0.5, 0.5, 0.4458], ["C", 0.6667, 0.8333, 0.4458], ["C", 0.5, 1.0, 0.4458], ["C", 0.6667, 0.3333, 0.4458], ["C", 0.8333, 0.6667, 0.4458], ["C", 0.8333, 0.1667, 0.4458], ["Si", 1.0, 0.5, 0.4019], ["Si", 0.1667, 0.8333, 0.4019], ["Si", 0.0, 0.0, 0.4019], ["Si", 0.1667, 0.3333, 0.4019], ["Si", 0.3333, 0.6667, 0.4019], ["Si", 0.3333, 0.1667, 0.4019], ["Si", 0.5, 0.5, 0.4019], ["Si", 0.6667, 0.8333, 0.4019], ["Si", 0.5, 1.0, 0.4019], ["Si", 0.6667, 0.3333, 0.4019], ["Si", 0.8333, 0.6667, 0.4019], ["Si", 0.8333, 0.1667, 0.4019], ["C", 0.1667, 0.6667, 0.3873], ["C", 0.3333, 0.0, 0.3873], ["C", 0.1667, 0.1667, 0.3873], ["C", 0.3333, 0.5, 0.3873], ["C", 0.5, 0.8333, 0.3873], ["C", 0.5, 0.3333, 0.3873], ["C", 0.6667, 0.6667, 0.3873], ["C", 0.8333, 0.0, 0.3873], ["C", 0.6667, 0.1667, 0.3873], ["C", 0.8333, 0.5, 0.3873], ["C", 0.0, 0.8333, 0.3873], ["C", 0.0, 0.3333, 0.3873], ["H", 0.1667, 0.6667, 0.3625], ["H", 0.3333, 0.0, 0.3625], ["H", 0.1667, 0.1667, 0.3625], ["H", 0.3333, 0.5, 0.3625], ["H", 0.5, 0.8333, 0.3625], ["H", 0.5, 0.3333, 0.3625], ["H", 0.6667, 0.6667, 0.3625], ["H", 0.8333, 0.0, 0.3625], ["H", 0.6667, 0.1667, 0.3625], ["H", 0.8333, 0.5, 0.3625], ["H", 0.0, 0.8333, 0.3625], ["H", 0.0, 0.3333, 0.3625], ["Si", 0.0032, 0.5058, 0.0017], ["Si", 0.1686, 0.8364, 0.9995], ["Si", 0.0045, 0.0088, 0.9991], ["Si", 0.1677, 0.3346, 0.0018], ["Si", 0.3358, 0.6734, 0.0005], ["Si", 0.3378, 0.1735, 0.9993], ["Si", 0.4992, 0.5044, 0.999], ["Si", 0.6739, 0.8457, 0.9983], ["Si", 0.5043, 0.0065, 0.0001], ["Si", 0.6698, 0.3415, 0.0017], ["Si", 0.8389, 0.6747, 0.9994], ["Si", 0.8371, 0.1781, 0.0004], ["C", 0.1701, 0.6721, 0.0149], ["C", 0.3354, 0.0032, 0.0136], ["C", 0.1706, 0.1705, 0.0153], ["C", 0.3356, 0.5061, 0.0143], ["C", 0.504, 0.8388, 0.0137], ["C", 0.503, 0.3409, 0.0148], ["C", 0.6691, 0.6733, 0.0121], ["C", 0.8371, 0.0093, 0.0142], ["C", 0.6681, 0.1728, 0.0149], ["C", 0.8363, 0.5073, 0.0151], ["C", 0.0036, 0.8392, 0.0142], ["C", 0.0029, 0.3391, 0.0155], ["Si", 0.1673, 0.6677, 0.0587], ["Si", 0.3333, 0.0004, 0.058], ["Si", 0.1672, 0.1668, 0.0585], ["Si", 0.334, 0.501, 0.0584], ["Si", 0.5009, 0.8342, 0.0582], ["Si", 0.5002, 0.3347, 0.0585], ["Si", 0.6672, 0.6679, 0.0576], ["Si", 0.834, 0.0016, 0.0581], ["Si", 0.6666, 0.1674, 0.0587], ["Si", 0.8337, 0.5015, 0.0588], ["Si", 0.0008, 0.8344, 0.0581], ["Si", 0.0002, 0.3337, 0.0589], ["C", 0.1667, 0.5, 0.0729], ["C", 0.3333, 0.8333, 0.0729], ["C", 0.1667, 1.0, 0.0729], ["C", 0.3333, 0.3333, 0.0729], ["C", 0.5, 0.6667, 0.0729], ["C", 0.5, 0.1667, 0.0729], ["C", 0.6667, 0.5, 0.0729], ["C", 0.8333, 0.8333, 0.0729], ["C", 0.6667, 1.0, 0.0729], ["C", 0.8333, 0.3333, 0.0729], ["C", 0.0, 0.6667, 0.0729], ["C", 0.0, 0.1667, 0.0729], ["Si", 0.1667, 0.5, 0.1168], ["Si", 0.3333, 0.8333, 0.1168], ["Si", 0.1667, 1.0, 0.1168], ["Si", 0.3333, 0.3333, 0.1168], ["Si", 0.5, 0.6667, 0.1168], ["Si", 0.5, 0.1667, 0.1168], ["Si", 0.6667, 0.5, 0.1168], ["Si", 0.8333, 0.8333, 0.1168], ["Si", 0.6667, 1.0, 0.1168], ["Si", 0.8333, 0.3333, 0.1168], ["Si", 0.0, 0.6667, 0.1168], ["Si", 0.0, 0.1667, 0.1168], ["C", 0.1667, 0.6667, 0.1314], ["C", 0.3333, 0.0, 0.1314], ["C", 0.1667, 0.1667, 0.1314], ["C", 0.3333, 0.5, 0.1314], ["C", 0.5, 0.8333, 0.1314], ["C", 0.5, 0.3333, 0.1314], ["C", 0.6667, 0.6667, 0.1314], ["C", 0.8333, 0.0, 0.1314], ["C", 0.6667, 0.1667, 0.1314], ["C", 0.8333, 0.5, 0.1314], ["C", 0.0, 0.8333, 0.1314], ["C", 0.0, 0.3333, 0.1314], ["Si", 0.1667, 0.6667, 0.1752], ["Si", 0.3333, 0.0, 0.1752], ["Si", 0.1667, 0.1667, 0.1752], ["Si", 0.3333, 0.5, 0.1752], ["Si", 0.5, 0.8333, 0.1752], ["Si", 0.5, 0.3333, 0.1752], ["Si", 0.6667, 0.6667, 0.1752], ["Si", 0.8333, 0.0, 0.1752], ["Si", 0.6667, 0.1667, 0.1752], ["Si", 0.8333, 0.5, 0.1752], ["Si", 0.0, 0.8333, 0.1752], ["Si", 0.0, 0.3333, 0.1752], ["C", 1.0, 0.5, 0.1896], ["C", 0.1667, 0.8333, 0.1896], ["C", 0.0, 0.0, 0.1896], ["C", 0.1667, 0.3333, 0.1896], ["C", 0.3333, 0.6667, 0.1896], ["C", 0.3333, 0.1667, 0.1896], ["C", 0.5, 0.5, 0.1896], ["C", 0.6667, 0.8333, 0.1896], ["C", 0.5, 1.0, 0.1896], ["C", 0.6667, 0.3333, 0.1896], ["C", 0.8333, 0.6667, 0.1896], ["C", 0.8333, 0.1667, 0.1896], ["Si", 1.0, 0.5, 0.2335], ["Si", 0.1667, 0.8333, 0.2335], ["Si", 0.0, 0.0, 0.2335], ["Si", 0.1667, 0.3333, 0.2335], ["Si", 0.3333, 0.6667, 0.2335], ["Si", 0.3333, 0.1667, 0.2335], ["Si", 0.5, 0.5, 0.2335], ["Si", 0.6667, 0.8333, 0.2335], ["Si", 0.5, 1.0, 0.2335], ["Si", 0.6667, 0.3333, 0.2335], ["Si", 0.8333, 0.6667, 0.2335], ["Si", 0.8333, 0.1667, 0.2335], ["C", 0.1667, 0.6667, 0.2481], ["C", 0.3333, 0.0, 0.2481], ["C", 0.1667, 0.1667, 0.2481], ["C", 0.3333, 0.5, 0.2481], ["C", 0.5, 0.8333, 0.2481], ["C", 0.5, 0.3333, 0.2481], ["C", 0.6667, 0.6667, 0.2481], ["C", 0.8333, 0.0, 0.2481], ["C", 0.6667, 0.1667, 0.2481], ["C", 0.8333, 0.5, 0.2481], ["C", 0.0, 0.8333, 0.2481], ["C", 0.0, 0.3333, 0.2481], ["H", 0.1667, 0.6667, 0.273], ["H", 0.3333, 0.0, 0.273], ["H", 0.1667, 0.1667, 0.273], ["H", 0.3333, 0.5, 0.273], ["H", 0.5, 0.8333, 0.273], ["H", 0.5, 0.3333, 0.273], ["H", 0.6667, 0.6667, 0.273], ["H", 0.8333, 0.0, 0.273], ["H", 0.6667, 0.1667, 0.273], ["H", 0.8333, 0.5, 0.273], ["H", 0.0, 0.8333, 0.273], ["H", 0.0, 0.3333, 0.273], ["O", 0.3939, 0.5666, 0.8959], ["Hf", 0.6956, 0.8918, 0.864], ["Al", 0.8341, 0.5064, 0.6995], ["Hf", 0.5698, 0.5517, 0.8795], ["Hf", 0.2974, 0.4591, 0.7085], ["O", 0.5674, 0.6905, 0.8431], ["N", 0.5253, 0.8844, 0.9016], ["O", 0.8256, 0.4063, 0.7406], ["O", 0.1806, 0.9845, 0.7285], ["O", 0.9216, 0.3401, 0.7983], ["O", 0.8299, 0.2041, 0.9626], ["O", 0.362, 0.9926, 0.7943], ["O", 0.4926, 0.6733, 0.7208], ["O", 0.8967, 0.9122, 0.848], ["O", 0.1677, 0.8194, 0.9605], ["Hf", 0.7452, 0.3809, 0.875], ["O", 0.8368, 0.6827, 0.6759], ["N", 0.5984, 0.3589, 0.7766], ["Al", 0.3725, 0.7233, 0.8737], ["O", 0.6159, 0.9715, 0.7203], ["Hf", 0.5468, 0.0521, 0.8182], ["N", 0.9941, 0.5264, 0.6775], ["O", 0.3101, 0.8269, 0.7219], ["Hf", 0.3567, 0.8735, 0.9276], ["Al", 0.7899, 0.5388, 0.764], ["O", 0.3518, 0.1602, 0.6755], ["O", 0.0753, 0.9067, 0.7898], ["N", 0.5663, 0.2278, 0.8445], ["N", 0.1224, 0.2601, 0.7354], ["Al", 0.4716, 0.8221, 0.6996], ["Al", 0.0314, 0.8629, 0.6998], ["O", 0.7375, 0.638, 0.7927], ["O", 0.8513, 0.1893, 0.7312], ["Al", 0.0696, 0.0789, 0.861], ["O", 0.9242, 0.0924, 0.7855], ["N", 0.1973, 0.2062, 0.8958], ["Hf", 0.4165, 0.6718, 0.8054], ["N", 0.2051, 0.0201, 0.8506], ["Al", 0.1483, 0.8512, 0.8762], ["O", 0.4355, 0.4881, 0.7905], ["Hf", 0.6913, 0.0398, 0.929], ["N", 0.0299, 0.8521, 0.9097], ["Al", 0.2461, 0.3373, 0.8116], ["N", 0.0063, 0.0102, 0.9602], ["O", 0.7492, 0.0753, 0.8382], ["Hf", 0.3913, 0.205, 0.8723], ["Al", 0.0551, 0.537, 0.8882], ["O", 0.5228, 0.1667, 0.7225], ["Hf", 0.1624, 0.7956, 0.7629], ["O", 0.8103, 0.1575, 0.6726], ["Al", 0.6498, 0.2482, 0.7541], ["O", 0.64, 0.8179, 0.6731], ["O", 0.1673, 0.3355, 0.9642], ["Hf", 0.1811, 0.0731, 0.931], ["O", 0.3307, 0.0252, 0.9062], ["O", 0.1246, 0.4259, 0.903], ["O", 0.9468, 0.433, 0.8559], ["O", 0.4903, 0.4794, 0.675], ["Al", 0.4997, 0.3207, 0.6942], ["O", 0.026, 0.7085, 0.7231], ["O", 0.3194, 0.6666, 0.6759], ["N", 0.5528, 0.3708, 0.9026], ["Hf", 0.2805, 0.4948, 0.9361], ["Al", 0.9976, 0.6855, 0.9358], ["N", 0.8601, 0.9054, 0.7338], ["Al", 0.2414, 0.0423, 0.809], ["O", 0.8542, 0.6871, 0.9606], ["N", 0.4811, 0.9853, 0.6748], ["O", 0.465, 0.8547, 0.8417], ["O", 0.5789, 0.8377, 0.7852], ["Al", 0.1525, 0.6628, 0.6996], ["N", 0.9014, 0.5195, 0.9114], ["Hf", 0.9047, 0.7372, 0.8222], ["O", 0.6919, 0.8702, 0.9602], ["Al", 0.4198, 0.3371, 0.7648], ["O", 0.7304, 0.5693, 0.7267], ["N", 0.215, 0.7245, 0.8958], ["N", 0.2587, 0.1993, 0.7872], ["O", 0.1708, 0.8495, 0.6747], ["Hf", 0.8553, 0.8553, 0.9302], ["Al", 0.2159, 0.3735, 0.8716], ["Hf", 0.9838, 0.1606, 0.6964], ["O", 0.4829, 0.4886, 0.96], ["O", 0.6971, 0.7403, 0.8983], ["Al", 0.8376, 0.3687, 0.9406], ["O", 0.1641, 0.5346, 0.7283], ["Al", 0.9181, 0.1924, 0.8189], ["O", 0.7326, 0.2307, 0.9107], ["Hf", 0.5836, 0.4491, 0.817], ["O", 0.186, 0.4513, 0.7921], ["N", 0.7393, 0.5525, 0.8516], ["Hf", 0.6996, 0.728, 0.7086], ["Hf", 0.7332, 0.9853, 0.757], ["O", 0.3311, 0.6739, 0.9611], ["O", 0.4116, 0.36, 0.7256], ["N", 0.0006, 0.994, 0.6766], ["Hf", 0.07, 0.5433, 0.8161], ["O", 0.6758, 0.3552, 0.9628], ["N", 0.0863, 0.2428, 0.8408], ["Hf", 0.0113, 0.3647, 0.7537], ["O", 0.662, 0.1223, 0.7785], ["O", 0.0586, 0.7159, 0.8459], ["Al", 0.5153, 0.3435, 0.9439], ["O", 0.832, 0.0111, 0.9033], ["Hf", 0.0718, 0.0684, 0.7577], ["Al", 0.6471, 0.1323, 0.6943], ["O", 0.2579, 0.5734, 0.847], ["N", 0.1596, 0.333, 0.6751], ["O", 0.9932, 0.5084, 0.9639], ["N", 0.9735, 0.6233, 0.786], ["O", 0.5143, 0.0012, 0.9616], ["N", 0.3902, 0.3795, 0.848], ["Al", 0.3399, 0.9995, 0.7005], ["N", 0.3549, 0.1853, 0.9604], ["O", 0.2563, 0.7133, 0.7917], ["N", 0.6734, 0.338, 0.6785]]}, "structure_after_r2scan": {"lattice_angstrom": [[9.228, 5.328, 0.0], [-9.228, 5.328, 0.0], [0.0, 0.0, 43.128]], "sites_fractional": [["Si", 0.9957, 0.5002, 0.6381], ["Si", 0.1646, 0.832, 0.6348], ["Si", 0.0001, 0.9959, 0.6363], ["Si", 0.1628, 0.3298, 0.6355], ["Si", 0.3283, 0.6626, 0.6355], ["Si", 0.3326, 0.1613, 0.6359], ["Si", 0.4966, 0.4932, 0.6359], ["Si", 0.6606, 0.828, 0.6349], ["Si", 0.4923, 0.9921, 0.6351], ["Si", 0.6684, 0.3322, 0.637], ["Si", 0.8324, 0.6666, 0.6359], ["Si", 0.8265, 0.1623, 0.6337], ["C", 0.1643, 0.6646, 0.6214], ["C", 0.3294, 0.9966, 0.6202], ["C", 0.1668, 0.1641, 0.6213], ["C", 0.3318, 0.4977, 0.6217], ["C", 0.4954, 0.828, 0.6204], ["C", 0.4989, 0.3291, 0.6216], ["C", 0.6637, 0.6623, 0.6216], ["C", 0.8309, 0.996, 0.6213], ["C", 0.6609, 0.1628, 0.6208], ["C", 0.8307, 0.4992, 0.6214], ["C", 0.9981, 0.83, 0.6208], ["C", 0.9957, 0.3315, 0.6214], ["Si", 0.1661, 0.6662, 0.5774], ["Si", 0.3324, 0.9995, 0.5769], ["Si", 0.1669, 0.1661, 0.5775], ["Si", 0.3333, 0.4998, 0.5774], ["Si", 0.4989, 0.8323, 0.577], ["Si", 0.4999, 0.3325, 0.5775], ["Si", 0.6661, 0.6654, 0.5774], ["Si", 0.8331, 0.9992, 0.5773], ["Si", 0.6655, 0.1664, 0.5771], ["Si", 0.8328, 0.4997, 0.5776], ["Si", 0.9997, 0.8327, 0.5771], ["Si", 0.9992, 0.3334, 0.5776], ["C", 0.1667, 0.5, 0.5626], ["C", 0.3333, 0.8333, 0.5626], ["C", 0.1667, 1.0, 0.5626], ["C", 0.3333, 0.3333, 0.5626], ["C", 0.5, 0.6667, 0.5626], ["C", 0.5, 0.1667, 0.5626], ["C", 0.6667, 0.5, 0.5626], ["C", 0.8333, 0.8333, 0.5626], ["C", 0.6667, 1.0, 0.5626], ["C", 0.8333, 0.3333, 0.5626], ["C", 0.0, 0.6667, 0.5626], ["C", 0.0, 0.1667, 0.5626], ["Si", 0.1667, 0.5, 0.5187], ["Si", 0.3333, 0.8333, 0.5187], ["Si", 0.1667, 1.0, 0.5187], ["Si", 0.3333, 0.3333, 0.5187], ["Si", 0.5, 0.6667, 0.5187], ["Si", 0.5, 0.1667, 0.5187], ["Si", 0.6667, 0.5, 0.5187], ["Si", 0.8333, 0.8333, 0.5187], ["Si", 0.6667, 1.0, 0.5187], ["Si", 0.8333, 0.3333, 0.5187], ["Si", 0.0, 0.6667, 0.5187], ["Si", 0.0, 0.1667, 0.5187], ["C", 0.1667, 0.6667, 0.504], ["C", 0.3333, 0.0, 0.504], ["C", 0.1667, 0.1667, 0.504], ["C", 0.3333, 0.5, 0.504], ["C", 0.5, 0.8333, 0.504], ["C", 0.5, 0.3333, 0.504], ["C", 0.6667, 0.6667, 0.504], ["C", 0.8333, 0.0, 0.504], ["C", 0.6667, 0.1667, 0.504], ["C", 0.8333, 0.5, 0.504], ["C", 0.0, 0.8333, 0.504], ["C", 0.0, 0.3333, 0.504], ["Si", 0.1667, 0.6667, 0.4603], ["Si", 0.3333, 0.0, 0.4603], ["Si", 0.1667, 0.1667, 0.4603], ["Si", 0.3333, 0.5, 0.4603], ["Si", 0.5, 0.8333, 0.4603], ["Si", 0.5, 0.3333, 0.4603], ["Si", 0.6667, 0.6667, 0.4603], ["Si", 0.8333, 0.0, 0.4603], ["Si", 0.6667, 0.1667, 0.4603], ["Si", 0.8333, 0.5, 0.4603], ["Si", 0.0, 0.8333, 0.4603], ["Si", 0.0, 0.3333, 0.4603], ["C", 1.0, 0.5, 0.4458], ["C", 0.1667, 0.8333, 0.4458], ["C", 0.0, 0.0, 0.4458], ["C", 0.1667, 0.3333, 0.4458], ["C", 0.3333, 0.6667, 0.4458], ["C", 0.3333, 0.1667, 0.4458], ["C", 0.5, 0.5, 0.4458], ["C", 0.6667, 0.8333, 0.4458], ["C", 0.5, 1.0, 0.4458], ["C", 0.6667, 0.3333, 0.4458], ["C", 0.8333, 0.6667, 0.4458], ["C", 0.8333, 0.1667, 0.4458], ["Si", 1.0, 0.5, 0.4019], ["Si", 0.1667, 0.8333, 0.4019], ["Si", 0.0, 0.0, 0.4019], ["Si", 0.1667, 0.3333, 0.4019], ["Si", 0.3333, 0.6667, 0.4019], ["Si", 0.3333, 0.1667, 0.4019], ["Si", 0.5, 0.5, 0.4019], ["Si", 0.6667, 0.8333, 0.4019], ["Si", 0.5, 1.0, 0.4019], ["Si", 0.6667, 0.3333, 0.4019], ["Si", 0.8333, 0.6667, 0.4019], ["Si", 0.8333, 0.1667, 0.4019], ["C", 0.1667, 0.6667, 0.3873], ["C", 0.3333, 0.0, 0.3873], ["C", 0.1667, 0.1667, 0.3873], ["C", 0.3333, 0.5, 0.3873], ["C", 0.5, 0.8333, 0.3873], ["C", 0.5, 0.3333, 0.3873], ["C", 0.6667, 0.6667, 0.3873], ["C", 0.8333, 0.0, 0.3873], ["C", 0.6667, 0.1667, 0.3873], ["C", 0.8333, 0.5, 0.3873], ["C", 0.0, 0.8333, 0.3873], ["C", 0.0, 0.3333, 0.3873], ["H", 0.1667, 0.6667, 0.3625], ["H", 0.3333, 0.0, 0.3625], ["H", 0.1667, 0.1667, 0.3625], ["H", 0.3333, 0.5, 0.3625], ["H", 0.5, 0.8333, 0.3625], ["H", 0.5, 0.3333, 0.3625], ["H", 0.6667, 0.6667, 0.3625], ["H", 0.8333, 0.0, 0.3625], ["H", 0.6667, 0.1667, 0.3625], ["H", 0.8333, 0.5, 0.3625], ["H", 0.0, 0.8333, 0.3625], ["H", 0.0, 0.3333, 0.3625], ["Si", 0.0021, 0.5027, 0.0016], ["Si", 0.1682, 0.8326, 0.9994], ["Si", 0.0041, 0.0047, 0.9984], ["Si", 0.166, 0.3313, 0.0013], ["Si", 0.3349, 0.6695, 0.0002], ["Si", 0.337, 0.1696, 0.9988], ["Si", 0.4988, 0.5003, 0.9989], ["Si", 0.6734, 0.8412, 0.9983], ["Si", 0.5037, 0.0023, 0.9996], ["Si", 0.6695, 0.3378, 0.0016], ["Si", 0.8381, 0.6703, 0.9995], ["Si", 0.8366, 0.1742, 0.0004], ["C", 0.1695, 0.6686, 0.0148], ["C", 0.3352, 0.0001, 0.0133], ["C", 0.1699, 0.1678, 0.0148], ["C", 0.335, 0.5026, 0.014], ["C", 0.5034, 0.8351, 0.0135], ["C", 0.5026, 0.3373, 0.0146], ["C", 0.6683, 0.6694, 0.012], ["C", 0.8368, 0.0059, 0.0139], ["C", 0.6673, 0.1693, 0.0147], ["C", 0.8355, 0.5037, 0.0152], ["C", 0.003, 0.8356, 0.0141], ["C", 0.0022, 0.3364, 0.0153], ["Si", 0.1672, 0.6671, 0.0585], ["Si", 0.3332, 0.9997, 0.0578], ["Si", 0.167, 0.1662, 0.0582], ["Si", 0.3339, 0.5005, 0.0582], ["Si", 0.5007, 0.8335, 0.058], ["Si", 0.5001, 0.3341, 0.0583], ["Si", 0.6669, 0.6671, 0.0575], ["Si", 0.8341, 0.0012, 0.0579], ["Si", 0.6662, 0.1666, 0.0585], ["Si", 0.8336, 0.501, 0.0587], ["Si", 0.0008, 0.8338, 0.0579], ["Si", 0.0001, 0.3333, 0.0588], ["C", 0.1667, 0.5, 0.0729], ["C", 0.3333, 0.8333, 0.0729], ["C", 0.1667, 1.0, 0.0729], ["C", 0.3333, 0.3333, 0.0729], ["C", 0.5, 0.6667, 0.0729], ["C", 0.5, 0.1667, 0.0729], ["C", 0.6667, 0.5, 0.0729], ["C", 0.8333, 0.8333, 0.0729], ["C", 0.6667, 1.0, 0.0729], ["C", 0.8333, 0.3333, 0.0729], ["C", 0.0, 0.6667, 0.0729], ["C", 0.0, 0.1667, 0.0729], ["Si", 0.1667, 0.5, 0.1168], ["Si", 0.3333, 0.8333, 0.1168], ["Si", 0.1667, 1.0, 0.1168], ["Si", 0.3333, 0.3333, 0.1168], ["Si", 0.5, 0.6667, 0.1168], ["Si", 0.5, 0.1667, 0.1168], ["Si", 0.6667, 0.5, 0.1168], ["Si", 0.8333, 0.8333, 0.1168], ["Si", 0.6667, 1.0, 0.1168], ["Si", 0.8333, 0.3333, 0.1168], ["Si", 0.0, 0.6667, 0.1168], ["Si", 0.0, 0.1667, 0.1168], ["C", 0.1667, 0.6667, 0.1314], ["C", 0.3333, 0.0, 0.1314], ["C", 0.1667, 0.1667, 0.1314], ["C", 0.3333, 0.5, 0.1314], ["C", 0.5, 0.8333, 0.1314], ["C", 0.5, 0.3333, 0.1314], ["C", 0.6667, 0.6667, 0.1314], ["C", 0.8333, 0.0, 0.1314], ["C", 0.6667, 0.1667, 0.1314], ["C", 0.8333, 0.5, 0.1314], ["C", 0.0, 0.8333, 0.1314], ["C", 0.0, 0.3333, 0.1314], ["Si", 0.1667, 0.6667, 0.1752], ["Si", 0.3333, 0.0, 0.1752], ["Si", 0.1667, 0.1667, 0.1752], ["Si", 0.3333, 0.5, 0.1752], ["Si", 0.5, 0.8333, 0.1752], ["Si", 0.5, 0.3333, 0.1752], ["Si", 0.6667, 0.6667, 0.1752], ["Si", 0.8333, 0.0, 0.1752], ["Si", 0.6667, 0.1667, 0.1752], ["Si", 0.8333, 0.5, 0.1752], ["Si", 0.0, 0.8333, 0.1752], ["Si", 0.0, 0.3333, 0.1752], ["C", 1.0, 0.5, 0.1896], ["C", 0.1667, 0.8333, 0.1896], ["C", 0.0, 0.0, 0.1896], ["C", 0.1667, 0.3333, 0.1896], ["C", 0.3333, 0.6667, 0.1896], ["C", 0.3333, 0.1667, 0.1896], ["C", 0.5, 0.5, 0.1896], ["C", 0.6667, 0.8333, 0.1896], ["C", 0.5, 1.0, 0.1896], ["C", 0.6667, 0.3333, 0.1896], ["C", 0.8333, 0.6667, 0.1896], ["C", 0.8333, 0.1667, 0.1896], ["Si", 1.0, 0.5, 0.2335], ["Si", 0.1667, 0.8333, 0.2335], ["Si", 0.0, 0.0, 0.2335], ["Si", 0.1667, 0.3333, 0.2335], ["Si", 0.3333, 0.6667, 0.2335], ["Si", 0.3333, 0.1667, 0.2335], ["Si", 0.5, 0.5, 0.2335], ["Si", 0.6667, 0.8333, 0.2335], ["Si", 0.5, 1.0, 0.2335], ["Si", 0.6667, 0.3333, 0.2335], ["Si", 0.8333, 0.6667, 0.2335], ["Si", 0.8333, 0.1667, 0.2335], ["C", 0.1667, 0.6667, 0.2481], ["C", 0.3333, 0.0, 0.2481], ["C", 0.1667, 0.1667, 0.2481], ["C", 0.3333, 0.5, 0.2481], ["C", 0.5, 0.8333, 0.2481], ["C", 0.5, 0.3333, 0.2481], ["C", 0.6667, 0.6667, 0.2481], ["C", 0.8333, 0.0, 0.2481], ["C", 0.6667, 0.1667, 0.2481], ["C", 0.8333, 0.5, 0.2481], ["C", 0.0, 0.8333, 0.2481], ["C", 0.0, 0.3333, 0.2481], ["H", 0.1667, 0.6667, 0.273], ["H", 0.3333, 0.0, 0.273], ["H", 0.1667, 0.1667, 0.273], ["H", 0.3333, 0.5, 0.273], ["H", 0.5, 0.8333, 0.273], ["H", 0.5, 0.3333, 0.273], ["H", 0.6667, 0.6667, 0.273], ["H", 0.8333, 0.0, 0.273], ["H", 0.6667, 0.1667, 0.273], ["H", 0.8333, 0.5, 0.273], ["H", 0.0, 0.8333, 0.273], ["H", 0.0, 0.3333, 0.273], ["O", 0.401, 0.563, 0.8962], ["Hf", 0.6958, 0.88, 0.8639], ["Al", 0.835, 0.4934, 0.6997], ["Hf", 0.5703, 0.5398, 0.8792], ["Hf", 0.2952, 0.4475, 0.7087], ["O", 0.5695, 0.6797, 0.8431], ["N", 0.527, 0.8759, 0.9013], ["O", 0.8263, 0.3933, 0.7395], ["O", 0.1821, 0.9771, 0.7275], ["O", 0.9227, 0.3255, 0.7986], ["O", 0.8304, 0.1982, 0.9624], ["O", 0.3619, 0.9776, 0.7937], ["O", 0.4896, 0.6625, 0.7199], ["O", 0.8967, 0.8976, 0.8474], ["O", 0.1675, 0.8145, 0.9604], ["Hf", 0.7496, 0.3695, 0.8749], ["O", 0.8362, 0.6804, 0.6752], ["N", 0.6002, 0.3443, 0.7758], ["Al", 0.3742, 0.7114, 0.8736], ["O", 0.6181, 0.9618, 0.7198], ["Hf", 0.5464, 0.0386, 0.8177], ["N", 0.9942, 0.5215, 0.6767], ["O", 0.3089, 0.8166, 0.721], ["Hf", 0.3573, 0.8623, 0.9274], ["Al", 0.7899, 0.5245, 0.7635], ["O", 0.3537, 0.1553, 0.6749], ["O", 0.0749, 0.8911, 0.7892], ["N", 0.5665, 0.2181, 0.8433], ["N", 0.1247, 0.2512, 0.735], ["Al", 0.4717, 0.8134, 0.6992], ["Al", 0.0248, 0.8546, 0.7], ["O", 0.7396, 0.6211, 0.7923], ["O", 0.852, 0.1772, 0.7316], ["Al", 0.0696, 0.0607, 0.8605], ["O", 0.9244, 0.0783, 0.7847], ["N", 0.1954, 0.1874, 0.8952], ["Hf", 0.417, 0.6572, 0.8053], ["N", 0.2059, 0.0028, 0.8503], ["Al", 0.1444, 0.8334, 0.876], ["O", 0.437, 0.4721, 0.7906], ["Hf", 0.6933, 0.0295, 0.9291], ["N", 0.0278, 0.8373, 0.9095], ["Al", 0.2488, 0.3234, 0.8117], ["N", 0.006, 0.0018, 0.9594], ["O", 0.7492, 0.0611, 0.8375], ["Hf", 0.393, 0.1897, 0.8723], ["Al", 0.0579, 0.5223, 0.8888], ["O", 0.5242, 0.1575, 0.7219], ["Hf", 0.1626, 0.7801, 0.763], ["O", 0.8102, 0.1513, 0.6724], ["Al", 0.6521, 0.234, 0.7535], ["O", 0.6378, 0.8092, 0.6727], ["O", 0.1638, 0.3329, 0.9637], ["Hf", 0.1808, 0.058, 0.931], ["O", 0.3331, 0.0144, 0.9062], ["O", 0.1316, 0.4141, 0.9027], ["O", 0.9494, 0.4187, 0.8564], ["O", 0.4916, 0.4736, 0.6747], ["Al", 0.5017, 0.313, 0.6943], ["O", 0.0253, 0.6997, 0.7227], ["O", 0.3186, 0.6611, 0.675], ["N", 0.5522, 0.3583, 0.9021], ["Hf", 0.2897, 0.4898, 0.9364], ["Al", 0.996, 0.6715, 0.9366], ["N", 0.8641, 0.8935, 0.7319], ["Al", 0.2399, 0.025, 0.8086], ["O", 0.8515, 0.6774, 0.9606], ["N", 0.4803, 0.9774, 0.6745], ["O", 0.4664, 0.8428, 0.8414], ["O", 0.5781, 0.8221, 0.7845], ["Al", 0.1515, 0.6543, 0.6994], ["N", 0.9019, 0.5071, 0.911], ["Hf", 0.9027, 0.7211, 0.8222], ["O", 0.6915, 0.8606, 0.9601], ["Al", 0.4211, 0.3228, 0.7645], ["O", 0.7309, 0.5566, 0.7258], ["N", 0.2154, 0.7116, 0.8955], ["N", 0.2608, 0.1845, 0.7869], ["O", 0.1693, 0.8444, 0.6742], ["Hf", 0.8541, 0.8422, 0.9302], ["Al", 0.2114, 0.35, 0.8719], ["Hf", 0.9833, 0.1522, 0.6962], ["O", 0.4815, 0.482, 0.9596], ["O", 0.7016, 0.7274, 0.8977], ["Al", 0.8346, 0.3578, 0.9409], ["O", 0.1616, 0.5242, 0.7278], ["Al", 0.9187, 0.1763, 0.8185], ["O", 0.7315, 0.2193, 0.9108], ["Hf", 0.5829, 0.4277, 0.817], ["O", 0.188, 0.4367, 0.7918], ["N", 0.7395, 0.5371, 0.8509], ["Hf", 0.6954, 0.7128, 0.7078], ["Hf", 0.7335, 0.9713, 0.7566], ["O", 0.331, 0.6677, 0.9607], ["O", 0.4133, 0.3505, 0.7254], ["N", 0.0014, 0.9891, 0.6758], ["Hf", 0.0723, 0.5296, 0.8164], ["O", 0.6755, 0.3492, 0.9626], ["N", 0.0869, 0.2251, 0.8402], ["Hf", 0.0137, 0.3537, 0.7541], ["O", 0.6608, 0.1067, 0.7782], ["O", 0.0578, 0.7002, 0.8453], ["Al", 0.5148, 0.3351, 0.9435], ["O", 0.831, 0.9987, 0.9032], ["Hf", 0.0756, 0.0578, 0.7573], ["Al", 0.6459, 0.1226, 0.6941], ["O", 0.2616, 0.5637, 0.8464], ["N", 0.1569, 0.3256, 0.6749], ["O", 0.9906, 0.5052, 0.9637], ["N", 0.9749, 0.6054, 0.785], ["O", 0.5136, 0.9939, 0.9611], ["N", 0.3897, 0.3648, 0.8481], ["Al", 0.3362, 0.9897, 0.6998], ["N", 0.3537, 0.1792, 0.9598], ["O", 0.2573, 0.6986, 0.7913], ["N", 0.6734, 0.3304, 0.6778]]}, "definitions": "The barrier for holes is the channel's valence edge less the insulator's, and that for electrons is the insulator's conduction edge less the channel's. By our own rule, the glass's valence edge passes over one filled level for every 20 anions, which in oxides usually puts it 0.2 to 0.7 eV under the highest, and with nitrogen can put it further. Its conduction edge passes over up to as many empty levels that are spread over fewer than ten atoms.", "run_times": ["r²SCAN and HSE06 on the channel's crystal (8 atoms): 8 s on 16 vCPUs (Intel Xeon).", "melt, quench and vibrations of the glass with PET-MAD, 6 runs (111 atoms): 2,237 to 5,123 s each on 4 vCPUs (AMD EPYC).", "r²SCAN relaxation of the glass in the DFT code, 6 runs (111 atoms): 168 to 415 s each on 16 vCPUs (AMD EPYC, Intel Xeon).", "levels of the glass in the DFT code, once with HSE06 and twice with dielectric-dependent PBE0, 6 runs (111 atoms): 306 to 1,129 s each on 16 vCPUs (AMD EPYC, Intel Xeon).", "melt and quench of the insulator on the channel with PET-MAD, 10 runs (284 atoms): 829 to 1,702 s each on 16 vCPUs (AMD EPYC, Intel Xeon).", "r²SCAN relaxation of the stack in the DFT code, 10 runs (380 atoms): 217 to 517 s each on 16 vCPUs (Intel Xeon)."]}